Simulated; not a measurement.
{"formula": "Sc3NiC4", "space_group": "Immm", "property": "surface energy and work function", "of": {"face": "(0 0 1)", "termination": "Sc, with 2 C at 0.75 Å beneath it as cut"}, "method": {"name": "r²SCAN on a slab", "program": "dft", "known_error": "In our r²SCAN tests, work functions were 0.2 eV too low on average and up to 0.7 (37 faces of 16 crystals), and five elements' mean surface energies within 21% of measurement; compounds' are untested."}, "notes": ["The surface stress is rough: in our test on one face of a metal, it went from 0.8 to 1.9 N/m with the mesh and the thickness.", "The cut breaks 26.7 Sc–C (2.35 Å) and 26.7 Sc–Sc (3.15 Å) bonds per nm², for the two new faces together.", "The slab is bare and stoichiometric. A learned potential (PET-OMat) chose its cut and starting positions, from which r²SCAN relaxed it. A reconstruction may have been missed, and no other thickness was tried."], "caution": "Some of these results are doubtful; see the notes after them.", "structure": {"cell": {"a": 3.446, "b": 4.353, "c": 11.843}, "sites": [["Sc", "2a", 0, 0, 0], ["Sc", "4j", 0.5, 0, 0.3126], ["Ni", "2c", 0.5, 0.5, 0], ["C", "8l", 0, 0.3329, 0.3759]], "relaxed_in": "r²SCAN", "starting_structure": "a calculated one from the Materials Project", "slab": {"atoms": 24, "thickness_A": 17.8, "surface_cell": {"a": 3.45, "b": 4.35, "gamma": 90.0}}}, "values": {"surface_energy_J_per_m2": 1.93, "work_function_eV": 1.93, "tensile_surface_stress_averaged_over_directions_N_per_m": 2.8, "outer_atoms_move_out_from_slab_middle_A": {"Sc": -0.08}}, "ground_state": {"method": "r²SCAN", "program": "dft", "energy_above_hull_meV_per_atom": 0, "magnetic_order": "none"}, "notes_on_the_results": {"notes": ["Those differ slightly, which adds to the error of any difference between the runs, and can by itself fail a check."]}, "run_times": {"this_property": ["The learned potential PET-OMat, first guess at the structure, which DFT may not use (8 atoms): 16 s on 4 vCPUs (Intel Xeon).", "The learned potential PET-OMat, screening and relaxations of candidate slabs, 3 runs (at most 112 atoms): from 39 s (1 face) to 3.8 min (14 faces) on 16 vCPUs, summing to 5.3 min.", "r²SCAN relaxation in a fixed cell, 3 runs (cell with vacuum): from 23 s (24 atoms, 99 k-points, 4 steps) to 34 s (40 atoms, 42 k-points, 6 steps) on 16 vCPUs, summing to 82 s.", "r²SCAN single point (40 atoms, 90 k-points, cell with vacuum): 5 s on one H100 GPU.", "r²SCAN single point, 2 runs (8 atoms): 74 s (2,430 k-points) and 90 s (2,288 k-points) on 4 vCPUs (Intel Xeon 6975P-C).", "r²SCAN single point, 2 runs: 22 s (48 atoms, 65 k-points, cell with vacuum) and 23 s (8 atoms, 2,470 k-points) on 16 vCPUs (AMD EPYC).", "r²SCAN single point (24 atoms, 208 k-points, cell with vacuum): 20 s on 16 vCPUs (AMD EPYC).", "Together these used 2.3 vCPU-hours and 5 s of an H100.", "These runs were for 3 cuts of its faces together."]}}